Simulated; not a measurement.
{"formula": "La2FeRuSi4", "space_group": "Amm2", "property": "magnetic ground state among collinear orders", "method": {"name": "r²SCAN", "program": "dft", "known_error": "On metals of V to Ni other than oxides and halides in our tests, it told rightly whether a magnet has a net moment or is an antiferromagnet in 82 of 96, made strong magnets' net moments 14% too large on average, and gave moments to 13 of 22 that have no magnetic order. Its competing phases and elements may have used any of our builds. Put on one zero, their energies agreed within 0.13 meV per atom in nine of ten, but about one magnetic run in fifty ended in another state."}, "notes": ["The moments are spins alone, and a site's is that within a sphere whose radius is about 0.4 of its atom's shortest bond.", "A label such as Si2 counts that element's sites, in the structure's order.", "r²SCAN puts the magnetic metals Cr, Fe and Co too low in energy beside many of their compounds, so one that has been made can seem unstable, most of all where that element is among its competing phases.", "Plain r²SCAN's moments in the antiferromagnetic metals that we tested were about right where the measured ones are large, but 1 to 2 μB too high where those are about 2 μB or less. Plain r²SCAN also gives moments, small or large, to many metals that have no magnetic order."], "caution": "Some of these results are doubtful; see the notes after them.", "values": {"magnetic_order": "antiferromagnetic", "kind_of_order_is_decided_in_this_method": true, "net_moment_μB_per_formula_unit": 0.0, "site_moments_μB": {"Fe": [1.97, -1.97], "Si2": [0.04, -0.04]}, "list_of_orders": [{"order": "the ground state's order (spins opposed in all of the Fe–Fe pairs at 4.08 Å, none at 4.23 Å and none at 8.96 Å)", "energy_meV_per_magnetic_atom": -78}, {"order": "spins opposed in none of the Fe–Fe pairs at 4.08 Å, all at 4.23 Å and half at 8.96 Å", "energy_meV_per_magnetic_atom": -62}, {"order": "spins opposed in all of the Fe–Fe pairs at 4.08 Å, none at 4.23 Å and all at 8.96 Å", "energy_meV_per_magnetic_atom": -60}, {"order": "parallel spins", "energy_meV_per_magnetic_atom": 0}]}, "structure": {"cell": {"a": 4.096, "b": 4.243, "c": 17.313}, "sites": [["La", "2a", 0, 0, 0], ["La", "2b", 0.5, 0, 0.2066], ["Fe", "2a", 0, 0, 0.3533], ["Ru", "2b", 0.5, 0, 0.8542], ["Si", "2a", 0, 0, 0.6402], ["Si", "2a", 0, 0, 0.789], ["Si", "2b", 0.5, 0, 0.4183], ["Si", "2b", 0.5, 0, 0.5661]], "relaxed_in": "r²SCAN", "starting_structure": "a calculated one from the Open Quantum Materials Database"}, "ground_state": {"method": "r²SCAN", "program": "dft", "energy_above_hull_meV_per_atom": 18}, "notes_on_the_results": {"notes": ["By their coarse meshes of k-points, the list's energies can be several meV off.", "Spins are opposed in all of the Fe–Fe pairs at 4.10 Å and in none at 4.24 Å. The spins form alternating (100) layers, 4.1 Å apart.", "This is the lowest state found from 11 collinear starts. The list's distances and energies, per Fe, are from rougher runs with fewer k-points, on the structure relaxed from parallel spins. With the two compared states relaxed and with the full k-points, this state lies 85 meV per Fe below parallel spins. The list leaves out further states, from +0.7 up."]}}